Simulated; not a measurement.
{"formula": "Cd(CH4N2S)2(SCN)2·2H2O", "space_group": "P-1", "property": "point defect", "of": {"defect": "F on O's site"}, "method": {"name": "HSE06 supercell at one k-point, with the atoms held where r²SCAN+rVV10 left them after a search in PBEsol, and corrected for its size", "program": "VASP 6.6.1, with our DFT code for the band gap and the permittivities, and pydefect 0.10.1 for the correction"}, "notes": ["Charges from +1 to −1 were calculated, in a supercell of 116 atoms whose images lie 10.3 Å apart. There, at one mean-value k-point, away from Γ, VASP relaxed ten defect structures with PBEsol, and then, with r²SCAN+rVV10, the best at each charge that the defect held. A relaxation stops, often at its first step in the second functional, once it is predicted to gain under 4 meV more in the first or 8 meV in the second, and that gain is counted. One that runs out of steps may have up to 50 meV left. The size correction (after Kumagai and Oba) uses a static permittivity of 4.7 to 6.5 by axis.", "Only the nearest neighbours are listed, so longer bonds may be left out.", "The remaining notes are on the crystal's structure and ground state.", "The gap in r²SCAN+rVV10 is typically 20 to 30% too narrow, by our tests."], "caution": "Some of these results are doubtful; see the notes after them.", "structure": {"cell": {"a": 5.76, "b": 7.15, "c": 8.66, "alpha": 75.14, "beta": 77.95, "gamma": 89.74}, "sites": [["Cd", "1a", 0, 0, 0], ["C", "2i", 0.0767, 0.2039, 0.5646], ["C", "2i", 0.4949, 0.2272, 0.0258], ["O", "2i", 0.3088, 0.5721, 0.6831], ["N", "2i", 0.1527, 0.8458, 0.4002], ["N", "2i", 0.1701, 0.3281, 0.4224], ["N", "2i", 0.3062, 0.1471, 0.0765], ["H", "2i", 0.0651, 0.3797, 0.3423], ["H", "2i", 0.2255, 0.9452, 0.2947], ["H", "2i", 0.2567, 0.7861, 0.4793], ["H", "2i", 0.2858, 0.593, 0.7922], ["H", "2i", 0.3061, 0.4312, 0.6999], ["H", "2i", 0.3475, 0.3639, 0.39], ["S", "2i", 0.2424, 0.6621, 0.0414], ["S", "2i", 0.2591, 0.1133, 0.6981]], "relaxed_in": "r²SCAN+rVV10", "starting_structure": "a measured one from the Crystallography Open Database"}, "values": {"host_band_gap_eV": 4.73, "stable_charges": [1, -1], "transition_levels": [{"charges": "+1/-1", "above_valence_band_eV": 2.53, "below_conduction_band_eV": 2.2}]}, "ground_state": {"method": "r²SCAN+rVV10", "program": "our DFT code", "energy_above_hull_meV_per_atom": 88, "magnetic_order": "none"}, "notes_on_the_results": {"notes": ["VASP then ran HSE06 on three of the defect's structures and on the perfect cell, with the atoms held. Those are the states that were stable in r²SCAN or might become so, and the hybrid hasn't tested any other charge. The valence-band top is the perfect cell's highest level, moved by r²SCAN's step from its k-point to the true top, and the gap of 4.7 eV is HSE06's by our DFT code.", "As the Fermi level rises through the gap, the defect's charge goes from +1 to −1. (+1/−1) lies 2.53 eV above the valence-band top and 2.20 eV below the conduction-band bottom. It takes more than one electron at once (negative U), and there the charge 0 lies 1.29 eV higher.", "Counting from the valence-band top, the study from r²SCAN+rVV10's energies, in the same gap, has (+1/−1) at 2.34 eV.", "At a charge of +1, it has 1 H at 0.98 Å, where O had 2 H at 0.98 Å (of which 1 H is now 2.31 Å away), and one H atom has moved 1.2 Å away from the defect's site. At a charge of −1, it has 2 H at 1.47 Å, where O had 2 H at 0.98 Å (of which 2 H are now 2.15 to 2.56 Å away), and lies 0.9 Å off the site, and one H atom has moved 1.2 Å away from the defect's site.", "Not every starting structure settled in the search for a distortion that traps a hole at a charge of −1, so a lower state at a charge of 0 may have been missed.", "HSE06 often makes so wide a gap too narrow, by a few tenths of an eV or, in the widest, by over 2 eV, so levels may lie further from one edge or both than is given, and one just inside the true gap may be missed.", "The remaining notes are on the crystal's structure and ground state.", "Its volume ends 5% smaller than in the measured structure from which it began. The calculation leaves out thermal and zero-point expansion."], "on_the_method": {"known_error": "Twenty donors' levels were 0.13 eV from measured ones on average, but the eight deeper than 0.1 eV were 0.3 off and the worst 1.2."}}, "run_times": {"this_property": ["Our DFT code, r²SCAN single point, 2 runs (29 atoms): 7 s (36 k-points) and 13 s (128 k-points) on 16 vCPUs (AMD EPYC).", "Our DFT code, r²SCAN single point with band energies, 4 runs (29 atoms, 36 k-points): from 8 s (bands at 45 k-points) to 11 s (bands at 71 k-points) on 16 vCPUs (AMD EPYC), summing to 38 s.", "Our DFT code, HSE06 single point with band energies (29 atoms, 18 k-points, bands at 5 k-points): 1.9 min on 16 vCPUs (AMD EPYC).", "Our DFT code, r²SCAN single point with band energies (29 atoms, 60 k-points, bands at 4 k-points): 8 s on 16 vCPUs (AMD EPYC).", "Our DFT code, r²SCAN DFPT Γ-point phonons, permittivity and Born charges with their ground state (29 atoms, 36 k-points, further k-points of its own for the field's response): 68 s on 16 vCPUs (AMD EPYC).", "pydefect, finite-size charge corrections, 23 runs: 1 to 5 s each on 4 vCPUs, summing to 62 s.", "Its runs, timed or not, include those on the perfect crystal, and the semilocal search for the defect's structures."]}}